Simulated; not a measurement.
{"material": "Pmmn Cu₃Al(021) on Fm-3m NdSe(100)", "family": "joints between two conductors", "design": {"substrate": "NdSe", "film": "Cu3Al", "fit": 1}, "method": "One abrupt interface between two stoichiometric slabs in vacuum, at 0 K, with the film strained to the substrate. Indices are on the axes of each space group's standard setting. Each crystal was relaxed beforehand in r²SCAN+rVV10 in VASP. The learned potential PET-MAD ranked its faces and endings, and with D3 chose the arrangement, and but for magnetic metals and some other magnets set the film's thinning and inner displacements and each slab's far face, which DFT holds as they are. r²SCAN+rVV10 in our DFT code (PAW, 480 eV, dipole correction) relaxed up to 6 Å on each side of the interface, and the same atoms of each slab alone, for up to three pairs of endings. The values are those of the pair with the highest work of separation less the cost of its two cuts, which is the potential's less what the bare slabs gain in DFT.", "check_against_measurements": {"summary": "The works were compared with published values for 30 pairs. The 6 pairs of solid elements, whose values rest on estimated surface energies, were 0.27 J/m² off (root mean square), but the 24 of a metal on a carbide, nitride or boride, mostly measured as liquid drops and then raised by 28% (the median by which the solid metals' calculated surface energies exceed their liquids' measured surface tensions), were 1.3 J/m² too high on average, and their differences hardly beat predicting none (1.15 against 1.26 J/m²). The work functions of 41 faces, nearly all of elements, were 0.31 eV off, and 0.11 eV too low on average. Works between other compounds, and the distance, are unchecked. About a fifth of the library was added after this comparison: most of its magnets, ordered alloys and semimetals, every crystal of over 24 atoms, and those with Pr, Nd or a noble gas.", "properties": {"work of separation": {"bar": "missed, with an error in a change of 1.18 J/m², against a bar of 0.45 and 1.44 for predicting no change", "least_change_taken_as_resolved": "1.45 J/m²"}, "contact potential": {"bar": "missed, with an error in a change of 0.41 eV, against a bar of 0.30 and 0.82 for predicting no change", "least_change_taken_as_resolved": "0.45 eV"}}}, "warnings": ["The 4f electrons of Nd are held in the core, as for a trivalent atom, by pslibrary's PAW files with an added f projector that was set by agreement with VASP.", "Nothing tests how far the two crystals would react in time, or whether this interface could be grown. Other faces, endings or oxygen contents can give very different values."], "substrate": {"formula": "NdSe", "space_group": "Fm-3m", "lattice_lengths_A": [5.956, 5.956, 5.956], "face": "(100)", "cells_in_the_ending": 1, "outer_planes_before_relaxing": "NdSe, NdSe at 3.0 Å", "on_the_relaxed_bare_face": "each element's outermost atom lies at a depth of 0.0 Å for Se and 0.4 Å for Nd", "bare_work_function_eV": 2.58}, "film": {"formula": "Cu3Al", "space_group": "Pmmn", "lattice_lengths_A": [4.175, 5.096, 4.498], "face": "(021)", "cells_in_the_ending": 1, "outer_planes_before_relaxing": "Cu₃Al, Cu₃Al at 0.7 Å, Cu₃Al at 2.2 Å, Cu₃Al at 2.9 Å", "on_the_relaxed_bare_face": "each element's outermost atom lies at a depth of 0.0 Å for Al and 0.0 Å for Cu", "note": "The lattice lengths are the unstrained crystal's, and the bare levels the strained film's.", "bare_work_function_eV": 4.82}, "fit": "2 cells of Cu₃Al(021) on 5 of NdSe(100), with [100] along [011], in 88.7 Å² and 136 atoms; the film is strained by +1.8% and +0.9% in the plane and −1.1% along its normal", "values": {"work_of_separation_J_per_m2": 1.94, "shortest_distance_across_A": 2.71, "contact_potential_eV": 2.24}, "standard_errors": {}, "definitions": {"work_of_separation_J_per_m2": "The energy to part the interface into two relaxed slabs, with the film still strained.", "shortest_distance_across_A": "The shortest distance between an atom of the substrate and one of the film.", "contact_potential_eV": "The film's work function less the substrate's, on the bare faces that join."}, "search": ["the learned potential PET-MAD, with D3's dispersion, relaxed 32 placings, and has a work of separation of 1.94 J/m² for this one", "NdSe ends, before relaxing and in one cell of its face, in NdSe, NdSe at 3.0 Å", "Cu₃Al ends, before relaxing and in one cell of its face, in Cu₃Al, Cu₃Al at 0.7 Å, Cu₃Al at 2.2 Å, Cu₃Al at 2.9 Å", "the potential has no spin, and was given La in place of Nd"], "other_endings": [], "bonding": "shortest distance across 2.71 Å (Cu–Se, the film's atom first); contacts within 1.17 times their covalent radii and 0.7 Å of both atoms' shortest: Cu–Se 3.4 per nm² at 2.71–2.83 Å, Al–Se 1.1 per nm² at 2.76 Å, Cu–Nd 20.3 per nm² at 2.90–3.40 Å, Al–Nd 4.5 per nm² at 3.06–3.42 Å", "structure": {"cell_A": [[4.212, 0.0, 0.0], [0.0, 21.058, 0.0], [0.0, 0.0, 38.4]], "symbols": "Nd Se Nd Se Nd Se Nd Se Nd Se Nd Se Nd Se Nd Se Nd Se Nd Se Nd Se Nd Se Nd Se Nd Se Nd Se Nd Se Nd Se Nd Se Nd Se Nd Se Cu Cu Al Cu Cu Al Cu Cu Cu Cu Al Cu Cu Al Cu Cu Cu Cu Al Cu Cu Al Cu Cu Cu Cu Al Cu Cu Al Cu Cu Cu Cu Al Cu Cu Al Cu Cu Cu Cu Al Cu Cu Al Cu Cu Cu Cu Al Cu Cu Al Cu Cu Cu Cu Al Cu Cu Al Cu Cu Cu Cu Al Cu Cu Al Cu Cu Cu Cu Al Cu Cu Al Cu Cu Cu Cu Al Cu Cu Al Cu Cu Cu Cu Al Cu Cu Al Cu Cu", "substrate_atoms": 40, "positions_from_the_learned_potential_A": [[2.1, 2.11, 7.78], [4.21, 0.01, 7.46], [4.21, 0.0, 10.65], [2.11, 2.11, 10.69], [2.11, 2.11, 13.66], [0.0, 0.01, 13.82], [0.01, 0.02, 17.24], [2.11, 2.11, 16.66], [2.1, 6.32, 7.78], [4.21, 4.22, 7.46], [4.21, 4.21, 10.65], [2.11, 6.32, 10.69], [2.11, 6.32, 13.67], [0.0, 4.22, 13.8], [0.01, 4.19, 17.04], [2.11, 6.28, 16.69], [2.1, 10.54, 7.78], [4.21, 8.43, 7.46], [4.21, 8.43, 10.65], [2.11, 10.53, 10.69], [2.11, 10.53, 13.67], [0.01, 8.43, 13.84], [0.0, 8.37, 17.34], [2.11, 10.52, 16.65], [2.1, 14.75, 7.78], [4.21, 12.64, 7.46], [4.21, 12.64, 10.65], [2.11, 14.74, 10.69], [2.11, 14.75, 13.67], [0.01, 12.64, 13.84], [0.0, 12.67, 17.22], [2.11, 14.8, 16.66], [2.1, 18.96, 7.78], [4.21, 16.85, 7.46], [4.21, 16.85, 10.65], [2.11, 18.96, 10.69], [2.11, 18.96, 13.67], [0.01, 16.86, 13.81], [0.01, 16.9, 17.18], [2.11, 18.97, 16.67], [0.02, 0.12, 30.9], [0.02, 18.55, 30.88], [0.01, 15.93, 30.94], [0.02, 2.78, 30.87], [2.12, 14.61, 30.38], [2.12, 1.47, 30.46], [2.12, 19.87, 30.35], [2.12, 17.25, 30.37], [0.02, 14.61, 28.77], [0.02, 1.45, 28.78], [0.02, 19.87, 28.8], [0.02, 17.24, 28.76], [2.12, 18.55, 28.16], [2.13, 15.93, 28.17], [2.12, 2.75, 28.17], [2.13, 0.16, 28.17], [0.02, 18.55, 26.64], [0.02, 15.92, 26.63], [0.02, 2.75, 26.63], [0.02, 0.13, 26.64], [2.12, 1.43, 25.99], [2.13, 19.87, 25.99], [2.12, 17.23, 25.99], [2.13, 14.59, 25.99], [0.02, 1.46, 24.47], [0.02, 19.88, 24.47], [0.02, 17.24, 24.47], [0.02, 14.63, 24.46], [2.12, 15.93, 23.81], [2.13, 2.79, 23.83], [2.12, 0.14, 23.8], [2.12, 18.54, 23.83], [0.02, 15.92, 22.28], [0.02, 2.78, 22.31], [0.02, 0.13, 22.22], [0.02, 18.54, 22.3], [2.13, 19.8, 21.7], [2.13, 17.25, 21.56], [2.12, 14.62, 21.65], [2.13, 1.53, 21.65], [0.01, 19.77, 20.06], [0.02, 17.21, 20.08], [0.02, 14.58, 20.07], [0.01, 1.51, 20.04], [2.12, 2.78, 19.31], [2.12, 0.1, 19.7], [2.12, 18.52, 19.33], [2.12, 15.88, 19.44], [0.02, 10.65, 30.9], [0.02, 8.02, 30.88], [0.01, 5.4, 30.94], [0.02, 13.31, 30.87], [2.12, 4.08, 30.38], [2.12, 12.0, 30.46], [2.12, 9.35, 30.35], [2.12, 6.72, 30.37], [0.02, 4.08, 28.77], [0.02, 11.98, 28.78], [0.02, 9.34, 28.8], [0.02, 6.71, 28.76], [2.12, 8.02, 28.16], [2.13, 5.4, 28.17], [2.12, 13.28, 28.17], [2.13, 10.69, 28.17], [0.02, 8.03, 26.64], [0.02, 5.39, 26.63], [0.02, 13.28, 26.63], [0.02, 10.66, 26.64], [2.12, 11.96, 25.99], [2.13, 9.34, 25.99], [2.12, 6.7, 25.99], [2.13, 4.07, 25.99], [0.02, 11.99, 24.47], [0.02, 9.35, 24.47], [0.02, 6.71, 24.47], [0.02, 4.1, 24.46], [2.12, 5.4, 23.81], [2.13, 13.31, 23.82], [2.12, 10.66, 23.86], [2.13, 8.02, 23.8], [0.02, 5.38, 22.3], [0.02, 13.29, 22.29], [0.02, 10.65, 22.34], [0.02, 8.02, 22.26], [2.12, 9.37, 21.71], [2.12, 6.67, 21.59], [2.13, 4.09, 21.61], [2.12, 11.95, 21.69], [0.01, 9.4, 20.11], [0.02, 6.7, 20.05], [0.02, 4.09, 20.12], [0.02, 11.93, 20.12], [2.12, 13.23, 19.58], [2.12, 10.65, 19.41], [2.12, 8.09, 19.6], [2.12, 5.44, 19.3]], "relaxed_positions_A": [[2.1, 2.11, 7.78], [4.21, 0.01, 7.46], [4.21, 0.0, 10.65], [2.11, 2.11, 10.69], [2.11, 2.11, 13.6], [0.0, 0.0, 13.75], [0.01, -0.0, 17.19], [2.11, 2.1, 16.54], [2.1, 6.32, 7.78], [4.21, 4.22, 7.46], [4.21, 4.21, 10.65], [2.11, 6.32, 10.69], [2.11, 6.32, 13.61], [0.0, 4.21, 13.75], [0.01, 4.17, 16.99], [2.11, 6.28, 16.57], [2.1, 10.54, 7.78], [4.21, 8.43, 7.46], [4.21, 8.43, 10.65], [2.11, 10.53, 10.69], [2.11, 10.53, 13.6], [0.0, 8.43, 13.77], [0.01, 8.37, 17.28], [2.11, 10.52, 16.55], [2.1, 14.75, 7.78], [4.21, 12.64, 7.46], [4.21, 12.64, 10.65], [2.11, 14.74, 10.69], [2.11, 14.75, 13.61], [0.0, 12.64, 13.77], [0.01, 12.66, 17.16], [2.11, 14.79, 16.55], [2.1, 18.96, 7.78], [4.21, 16.85, 7.46], [4.21, 16.85, 10.65], [2.11, 18.96, 10.69], [2.11, 18.95, 13.61], [0.0, 16.85, 13.76], [0.01, 16.9, 17.1], [2.11, 18.95, 16.55], [0.01, 0.11, 30.84], [0.01, 18.54, 30.83], [0.01, 15.92, 30.88], [0.01, 2.77, 30.81], [2.12, 14.6, 30.32], [2.12, 1.46, 30.41], [2.12, 19.87, 30.29], [2.12, 17.24, 30.32], [0.01, 14.6, 28.72], [0.01, 1.44, 28.72], [0.01, 19.86, 28.74], [0.01, 17.23, 28.71], [2.12, 18.54, 28.1], [2.12, 15.92, 28.11], [2.12, 2.74, 28.11], [2.12, 0.15, 28.12], [0.01, 18.55, 26.58], [0.01, 15.91, 26.57], [0.01, 2.74, 26.57], [0.01, 0.13, 26.58], [2.12, 1.42, 25.94], [2.12, 19.86, 25.93], [2.12, 17.22, 25.93], [2.12, 14.59, 25.93], [0.01, 1.45, 24.41], [0.01, 19.87, 24.42], [0.01, 17.23, 24.41], [0.01, 14.62, 24.4], [2.12, 15.92, 23.75], [2.12, 2.78, 23.75], [2.12, 0.12, 23.73], [2.12, 18.54, 23.75], [0.01, 15.92, 22.2], [0.01, 2.79, 22.23], [0.01, 0.13, 22.15], [0.01, 18.54, 22.23], [2.12, 19.8, 21.61], [2.12, 17.23, 21.5], [2.12, 14.61, 21.56], [2.12, 1.53, 21.56], [0.01, 19.77, 19.97], [0.01, 17.24, 19.99], [0.01, 14.59, 19.98], [0.01, 1.52, 19.96], [2.12, 2.82, 19.27], [2.12, 0.11, 19.59], [2.12, 18.51, 19.23], [2.12, 15.9, 19.35], [0.01, 10.64, 30.84], [0.01, 8.01, 30.83], [0.01, 5.39, 30.88], [0.01, 13.3, 30.81], [2.12, 4.07, 30.32], [2.12, 11.99, 30.41], [2.12, 9.34, 30.29], [2.12, 6.71, 30.32], [0.01, 4.07, 28.72], [0.01, 11.97, 28.72], [0.01, 9.33, 28.74], [0.01, 6.7, 28.71], [2.12, 8.01, 28.1], [2.12, 5.39, 28.11], [2.12, 13.27, 28.11], [2.12, 10.68, 28.12], [0.01, 8.02, 26.58], [0.01, 5.38, 26.57], [0.01, 13.27, 26.57], [0.01, 10.65, 26.58], [2.12, 11.95, 25.94], [2.12, 9.33, 25.93], [2.12, 6.69, 25.93], [2.12, 4.06, 25.93], [0.01, 11.98, 24.41], [0.01, 9.34, 24.42], [0.01, 6.7, 24.41], [0.01, 4.09, 24.4], [2.12, 5.39, 23.76], [2.12, 13.3, 23.74], [2.12, 10.65, 23.79], [2.12, 8.02, 23.72], [0.01, 5.37, 22.24], [0.01, 13.3, 22.2], [0.01, 10.66, 22.26], [0.01, 8.02, 22.18], [2.12, 9.37, 21.63], [2.12, 6.65, 21.53], [2.12, 4.08, 21.55], [2.12, 11.95, 21.59], [0.01, 9.38, 20.02], [0.01, 6.72, 19.97], [0.01, 4.12, 20.05], [0.01, 11.94, 20.0], [2.12, 13.24, 19.49], [2.12, 10.64, 19.31], [2.12, 8.07, 19.53], [2.12, 5.44, 19.23]], "largest_force_eV_per_A": 0.029}, "run_times": ["structure search with the learned potential PET-MAD and D3 (136 atoms): 151 s on 16 vCPUs (AMD EPYC).", "r²SCAN+rVV10 relaxation of a slab in our DFT code, 3 runs (40 to 136 atoms): 56 to 642 s each on 16 vCPUs (AMD EPYC).", "r²SCAN+rVV10 single point of a slab in our DFT code, 3 runs (40 to 136 atoms): 27 to 475 s each on 16 vCPUs (AMD EPYC)."]}